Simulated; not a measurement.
{"fragment": "cyclo[C(CH2CH3)CH2CH2CH2CH2CH]", "formula": "C8H14", "face": "Ru(0001)", "about": "Part of a network of reactions for the thermal atomic layer deposition of Ru on itself. The slab was cut from the crystal at rev-vdW-DF2's lattice (a = 2.711, c = 4.276 Å), and is 6.4 Å thick, with its lowest 50% of atoms held. In rev-vdW-DF2's tests of this slab with Cl, CO and an adatom, a finer k-mesh than the energies' moved an energy of adsorption by up to 0.01 eV (0.5%), a wider cell (where the site was the same) by 0.01 eV (0.6%), and more held layers by 0.07 eV (3.3%), where the percentages are of those energies' mean size.", "method": "Plane-wave PAW DFT. rev-vdW-DF2 made the structures and vibrations, from starts that learned potentials proposed, and r²SCAN+rVV10, optB88-vdW and RPBE are single points on those structures. optB88-vdW is close kin to rev-vdW-DF2, so their agreement shows little, and RPBE has no dispersion, so it binds large fragments too weakly. A star marks what is adsorbed. Each fragment is alone in its cell on a clean face, where a film that grows is crowded and rough. Energies are electronic, with no zero-point energy unless they say so. The slab is Ru64, with its lowest 32 atoms held, in a cell of 1.02 nm² by 25 Å, with a dipole correction. Its k-mesh is 2×2 shifted for structures and 3×3 shifted for energies, which are extrapolated from a Gaussian smearing of 0.2 eV. Each energy had a search for lower electronic states. rev-vdW-DF2's also tested for a magnet, and the other methods have spin only where it found one. Free molecules and solids were relaxed in rev-vdW-DF2 too, in cells and meshes of their own, and each method has one cutoff for them and the slab. Atoms count as bonded within 1.22 times the sum of their covalent radii plus 0.1 Å, and hollows of different stacking aren't told apart. Wavenumbers are with the slab held still, so by the reduced mass the stretch of a bond to one of its atoms is too low, by up to about half where that atom is much the lighter.", "search": "The learned potential PET-MAD relaxed 64 starts, which were made by docking it at random sites. It then tried 32 changes to the lowest. Another learned potential relaxed 96 more starts. DFT relaxed 5 of the proposed structures.", "known_errors": ["Against 9 binding energies of H, O and small molecules on Ru, Rh and Ir, derived from measurements, the mean absolute error was 0.33 eV (29% of the mean size) in rev-vdW-DF2, 0.49 (43%) in r²SCAN+rVV10, 0.33 (29%) in optB88-vdW and 0.29 (25%) in RPBE. In rev-vdW-DF2, all of them were too strong. RPBE's error is mostly that of NH₃ and two alkanes, which it binds too weakly or not at all. In rev-vdW-DF2, 7 differences between them of over 0.2 eV (0.61 on average) were 25% off, and 100% had the right sign. So rev-vdW-DF2 missed our pass mark (0.2 eV and 25%, with differences under 50% off and 85% right in sign). Trends between faces are barely tested. No measured case had a halogen, a precursor or a large ligand, or was on Mo or a compound.", "A random 75 early fragments were searched again, about three times as hard and from another seed. In rev-vdW-DF2 that found a state over 0.1 eV lower (3% of a mean formation energy) in 6 of them, by at most 0.8 eV. The larger ones among them had had about 50 to 65 starts on PET-MAD, where later ones have 112."], "adsorption_energy_eV": {"reaction": "cyclo[C(CH2CH3)CH2CH2CH2CH2CH](g) → cyclo[C(CH2CH3)CH2CH2CH2CH2CH]*", "rev-vdW-DF2": -1.55, "r²SCAN+rVV10": -1.93, "optB88-vdW": -1.44, "RPBE": 0.44, "range": "2.37 eV, 177% of their mean size (0.49 eV without RPBE)", "signs": "differ, but only by RPBE's"}, "formation_energy_eV": {"reaction": "8 CH4(g) → cyclo[C(CH2CH3)CH2CH2CH2CH2CH]* + 9 H2(g)", "rev-vdW-DF2": 4.79, "r²SCAN+rVV10": 5.25, "optB88-vdW": 4.88, "RPBE": 7.94, "range": "3.15 eV, 55% of their mean size (0.46 eV without RPBE)", "signs": "agree"}, "desorption": {"about": "Whole, by detailed balance with an ideal gas, assuming that every collision sticks with no barrier, on 15 sites a nm². It may react sooner. The adsorbate's atoms vibrate harmonically on a rigid slab, with imaginary modes and those under 50 cm⁻¹ raised to that, which understates the entropy of what is loosely bound.", "°C": [200, 300, 400], "rev-vdW-DF2_zero_point_change_on_adsorbing_eV": -0.12, "free_energy_of_adsorption_at_10_Pa_eV": {"rev-vdW-DF2": [-0.26, 0.03, 0.31], "r²SCAN+rVV10": [-0.64, -0.35, -0.07], "optB88-vdW": [-0.15, 0.14, 0.42]}, "log10_rate_constant_per_s": {"rev-vdW-DF2": [1.2, 4.1, 6.2], "r²SCAN+rVV10": [-2.9, 0.8, 3.3], "optB88-vdW": [2.3, 5.0, 6.9], "range": [5.2, 4.2, 3.6]}, "unbound_at_this_structure_or_too_weakly_bound_for_a_rate_in": ["RPBE"]}, "in_rev-vdW-DF2": {"bonded": "H to 1 Ru (×2); C to 1 Ru; C to 2 Ru", "bonds_to_the_slab_Å": {"H7–Ru(s)": [2.0], "C8–Ru(s)": [2.19], "C9–Ru(s)": [2.27, 2.49], "H13–Ru(s)": [1.86]}, "own_bonds_Å": {"C1–C5": 1.54, "C5–C8": 1.52, "C8–C9": 1.45, "C9–C11": 1.52, "C11–H13": 1.17, "C11–C14": 1.53, "C14–C17": 1.52, "C8–C20": 1.53, "C17–C20": 1.52}, "bader_charge_e": -0.18, "bader_charges_e": {"C1": 0.03, "C5": 0.05, "C8": -0.09, "C9": -0.2, "C11": -0.01, "C14": 0.05, "C17": 0.04, "C20": 0.04}, "work_function_eV": {"clean": 5.3, "with_it": 3.92}, "d_band_centre_of_the_bonded_atoms_when_clean_eV": -1.46, "largest_move_of_a_slab_atom_Å": 0.14, "wavenumbers_cm-1": "46 66 75 110 140 154 177 206 222 262 324 335 366 435 461 546 575 696 744 753 837 846 874 907 938 981 1015 1023 1039 1052 1082 1103 1119 1142 1186 1225 1229 1253 1267 1295 1304 1310 1315 1319 1345 1355 1381 1408 1428 1439 1442 1551 2185 2532 2541 2670 2868 2895 2910 2924 2939 2961 2969 2975 3006 3013", "poses_and_their_eV_above_it_on_the_structures_mesh": [["H to 1 Ru (×2); C to 1 Ru; C to 2 Ru", 0.0], ["H to 1 Ru (×2); C to 1 Ru (×2); C to 2 Ru", 0.0], ["H to 1 Ru (×2); C to 1 Ru (×2)", 0.05], ["C to 1 Ru (×2); C to 2 Ru; H to 1 Ru", 0.07]], "structure_Å": "C1 0.00 0.00 4.06; H2 -0.77 -0.75 4.27; H3 -0.02 0.75 4.87; H4 0.98 -0.50 4.09; C5 -0.25 0.65 2.69; H6 -1.26 1.09 2.65; H7 -0.26 -0.24 1.99; C8 0.79 1.68 2.29; C9 2.11 1.17 1.95; H10 2.15 0.03 2.01; C11 3.38 1.78 2.51; H12 4.03 0.98 2.89; H13 4.10 2.36 1.80; C14 3.12 2.85 3.59; H15 4.05 3.42 3.77; H16 2.86 2.33 4.53; C17 1.98 3.76 3.19; H18 1.86 4.60 3.89; H19 2.22 4.25 2.21; C20 0.68 2.98 3.08; H21 -0.13 3.60 2.66; H22 0.35 2.73 4.11; Ru(s) -0.36 -0.37 -0.01; Ru(s) 1.02 1.96 0.13; Ru(s) 2.39 -0.37 0.02; Ru(s) 3.76 2.01 0.01"}, "run_times": ["a search for a fragment's poses with the learned potential PET-MAD (86 atoms): 219 s on 16 vCPUs (AMD EPYC).", "relaxations with a learned potential, and not DFT (86 atoms): 19 s on one shared H100.", "rev-vdW-DF2 relaxation of a slab, 6 runs (64 to 86 atoms): 29 to 185 s each on 16 vCPUs (AMD EPYC).", "rev-vdW-DF2 single point on a slab, with a search for lower electronic states, 4 runs (64 to 86 atoms): 18 to 319 s each on 16 vCPUs (AMD EPYC).", "r²SCAN+rVV10 single point on a slab, with a search for lower electronic states, 2 runs (64 to 86 atoms): 115 to 117 s each on 16 vCPUs (AMD EPYC).", "optB88-vdW single point on a slab, with a search for lower electronic states, 2 runs (64 to 86 atoms): 35 to 73 s each on 16 vCPUs (AMD EPYC).", "RPBE single point on a slab, with a search for lower electronic states, 2 runs (64 to 86 atoms): 31 to 40 s each on 16 vCPUs (AMD EPYC).", "rev-vdW-DF2 force constants of an adsorbate by finite differences in the DFT code, 4 runs (86 atoms): 388 to 491 s each on 16 vCPUs (AMD EPYC)."]}